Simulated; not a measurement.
{"formula": "C12H24Br2FeN24O6", "space_group": "P-1", "property": "spin–orbit splittings at the band edges", "method": {"name": "r²SCAN with spin–orbit coupling", "program": "dft", "known_error": "In our tests on 11 semiconductors with no atom heavier than tellurium, r²SCAN's split-off energies were typically 5% under the measured ones (in Carrier and Wei, arXiv:cond-mat/0403409), while its gaps are usually too narrow, and its spin splittings have had only one test against measurement (Sakano et al., arXiv:1205.3005)."}, "notes": ["The bands, and so the gap, were made self-consistent with spin–orbit coupling, with no atom moved.", "The crystal has an inversion, which with time reversal keeps every level twofold, so no band's spins are split.", "Coordinates of k are in the reciprocal axes of the conventional cell."], "caution": "The crystal's structure or ground state is in some doubt; see the notes after the results.", "structure": {"cell": {"a": 7.188, "b": 8.122, "c": 12.306, "alpha": 77.65, "beta": 75.57, "gamma": 88.95}, "sites": [["Fe", "1a", 0, 0, 0], ["C", "2i", 0.0678, 0.9676, 0.6705], ["C", "2i", 0.1343, 0.1638, 0.7538], ["C", "2i", 0.2656, 0.2662, 0.01], ["C", "2i", 0.4689, 0.7864, 0.1089], ["C", "2i", 0.4751, 0.1516, 0.2816], ["C", "2i", 0.4868, 0.6215, 0.655], ["O", "2i", -0.0025, 0.5104, 0.1349], ["O", "2i", 0.0794, 0.4425, 0.3411], ["O", "2i", 0.1481, 0.7951, 0.9971], ["N", "2i", 0.0063, 0.0833, 0.2199], ["N", "2i", 0.0379, 0.0397, 0.8333], ["N", "2i", 0.1589, 0.1228, 0.6501], ["N", "2i", 0.2365, 0.1309, 0.9732], ["N", "2i", 0.2717, 0.2199, 0.5514], ["N", "2i", 0.2959, 0.1409, 0.4729], ["N", "2i", 0.3785, 0.6029, 0.7591], ["N", "2i", 0.4013, 0.7471, 0.7989], ["N", "2i", 0.4174, 0.2247, 0.3743], ["N", "2i", 0.4052, 0.0971, 0.8978], ["N", "2i", 0.4493, 0.54, 0.034], ["N", "2i", 0.4516, 0.322, 0.9598], ["H", "2i", 0.0307, 0.6034, 0.5951], ["H", "2i", 0.0405, 0.4864, 0.2067], ["H", "2i", 0.0645, 0.9009, 0.6039], ["H", "2i", 0.0866, 0.6849, 0.0428], ["H", "2i", 0.1405, 0.5188, 0.8378], ["H", "2i", 0.1329, 0.5332, 0.3668], ["H", "2i", 0.1904, 0.2791, 0.7652], ["H", "2i", 0.1624, 0.3278, 0.0668], ["H", "2i", 0.2356, 0.7806, 0.924], ["H", "2i", 0.3223, 0.7733, 0.1598], ["H", "2i", 0.4245, 0.0274, 0.2811], ["H", "2i", 0.5064, 0.5313, 0.6006], ["Br", "2i", 0.2617, 0.7338, 0.4312]], "relaxed_in": "r²SCAN+rVV10", "starting_structure": "a measured one from the Crystallography Open Database"}, "values": {"r²SCAN_gap_without_the_coupling_eV": 0.64, "r²SCAN_gap_with_the_coupling_eV": 0.63, "valence_top_at": "zone-boundary point k = (0, 0.5, 0.5)", "conduction_bottom_at": "zone-boundary point k = (0, 0.5, 0.5)", "valence_spin_splitting_meV": 0, "valence_spin_splitting_coefficient_α_eV_Å": 0, "conduction_spin_splitting_meV": 0, "conduction_spin_splitting_coefficient_α_eV_Å": 0}, "ground_state": {"method": "r²SCAN+rVV10", "program": "dft", "energy_above_hull_meV_per_atom": 339, "magnetic_order": "none"}, "notes_on_the_results": {"notes": ["Without the coupling, the conduction edge at the zone-boundary point k = (0, 0.5, 0.5) has three levels within 176 meV. With it, the second pair of levels there lies 99 meV higher than the first, and the third 177 meV higher. The closest fit to one threefold level has a split-off energy of 17 meV. That doesn't count as a value, since unrelated levels can fit so small an energy by chance.", "Without the coupling, the valence edge isn't a threefold level that lies clear of the other bands, so it gets no split-off energy.", "The remaining notes are on the crystal's structure and ground state.", "Its volume ends 6% smaller than in the measured structure from which it began. The calculation leaves out thermal and zero-point expansion.", "At its size, the gap in r²SCAN+rVV10 is typically 20 to 40% too narrow, by our tests, and can be under half the real one."]}, "run_times": {"this_property": ["r²SCAN single point, 2 runs (69 atoms): 10 s (18 k-points) and 43 s (72 k-points) on 16 vCPUs (AMD EPYC).", "r²SCAN single point with band energies, 2 runs (69 atoms, 36 k-points): 18 s (bands at 15 k-points) and 45 s (bands at 101 k-points) on 16 vCPUs (AMD EPYC).", "r²SCAN+SOC single point with band energies (69 atoms, 24 k-points, with a search for the band edges over many further k-points): 47 s on 16 vCPUs (AMD EPYC).", "Together these used 43 vCPU-minutes."]}}